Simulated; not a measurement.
{"formula": "C17H14N2O3", "space_group": "P-1", "property": "orbital make-up of the electronic states", "method": {"name": "r²SCAN+rVV10, with Löwdin's projections of the states", "program": "our DFT code", "known_error": "In our tests on 61 crystals, our DFT code and VASP agreed within 0.05 eV on a centre and 1 point on a share nine times in ten, but another choice of orbitals often changes a share by 10 to 60% of itself, and typically moves a centre by 0.1 eV, or by 0.3 for an early metal's d and 0.7 for a metal's p."}, "notes": ["Our DFT code projects the states on free atoms' orbitals, made orthogonal by Löwdin's method, and our own script averages over energy, so counts and shares are approximate.", "A shell's centre is the mean energy of the middle 80% of its filled states, over all its element's atoms, and its marks are the means around their 10% and 90% points. Its count includes its share of the bonds, so a formally empty shell has one too.", "Energies are from the valence-band top, and states are counted down to −12 eV. A shell may have gaps between its marks, so its centre is a mean and needn't be a level. Weight in a distant band can pull a mark far out, and the centre too.", "The shares of the highest filled and the lowest empty state are means over any states that are degenerate with them. Those within 0.3 eV can differ, since a flatter band nearby can outweigh that state.", "The rest of the states lies in shells that aren't named, such as most elements' outer s, or in no orbital, as between the atoms.", "The remaining notes are on the crystal's structure and ground state.", "In a crystal of molecules, the gap in r²SCAN+rVV10 was typically 35 to 45% narrower than by G₀W₀ in our tests."], "caution": "Some of these results are doubtful; see the notes after them.", "structure": {"cell": {"a": 8.147, "b": 8.567, "c": 10.257, "alpha": 73.15, "beta": 71.9, "gamma": 86.02}, "sites": [["C", "2i", -0.0007, 0.1379, 0.0806], ["C", "2i", 0.0449, 0.2821, 0.9703], ["C", "2i", 0.0807, 0.628, 0.0843], ["C", "2i", 0.0855, 0.2784, 0.4593], ["C", "2i", 0.093, 0.7869, 0.4755], ["C", "2i", 0.1561, 0.3654, 0.5259], ["C", "2i", 0.1715, 0.9203, 0.8638], ["C", "2i", 0.1748, 0.8194, 0.3285], ["C", "2i", 0.1864, 0.2667, 0.3248], ["C", "2i", 0.1913, 0.8064, 0.5598], ["C", "2i", 0.23, 0.3349, 0.9117], ["C", "2i", 0.2501, 0.6868, 0.0299], ["C", "2i", 0.2958, 0.8326, 0.922], ["C", "2i", 0.3177, 0.4386, 0.4555], ["C", "2i", 0.3473, 0.3436, 0.2628], ["C", "2i", 0.3484, 0.864, 0.2738], ["C", "2i", 0.3637, 0.853, 0.4956], ["H", "2i", 0.0451, 0.514, 0.1679], ["H", "2i", 0.0986, 0.0681, 0.12], ["H", "2i", 0.0864, 0.3797, 0.6302], ["H", "2i", 0.1053, 0.8078, 0.2574], ["H", "2i", 0.1416, 0.2003, 0.2667], ["H", "2i", 0.1379, 0.7798, 0.6748], ["H", "2i", 0.3376, 0.0818, 0.7191], ["H", "2i", 0.3495, 0.6216, 0.0726], ["H", "2i", 0.3713, 0.5101, 0.5048], ["H", "2i", 0.3932, 0.4899, 0.7546], ["H", "2i", 0.4159, 0.8844, 0.1607], ["H", "2i", 0.4278, 0.8788, 0.8834], ["H", "2i", 0.425, 0.3387, 0.1572], ["H", "2i", 0.4427, 0.866, 0.5599], ["O", "2i", 0.2093, 0.0601, 0.7571], ["O", "2i", 0.265, 0.4552, 0.7914], ["O", "2i", 0.3389, 0.2721, 0.9693], ["N", "2i", 0.4127, 0.4295, 0.3258], ["N", "2i", 0.443, 0.88, 0.3553]], "relaxed_in": "r²SCAN+rVV10", "starting_structure": "a measured one from the Crystallography Open Database"}, "values": {"filled_shells": {"C 2p": {"electrons_per_atom": 2.7, "centre_eV": -5.23, "lower_mark_eV": -9.7, "upper_mark_eV": -1.5}, "H 1s": {"electrons_per_atom": 0.7, "centre_eV": -6.42, "lower_mark_eV": -10.5, "upper_mark_eV": -3.5}, "O 2p": {"electrons_per_atom": 4.7, "centre_eV": -4.23, "lower_mark_eV": -8.8, "upper_mark_eV": -1.1}, "N 2p": {"electrons_per_atom": 3.6, "centre_eV": -4.6, "lower_mark_eV": -10.3, "upper_mark_eV": -1.7}}, "shares_within_0.3_eV_of_the_valence_band_top_percent": {"C 2p": 74, "O 2p": 24, "the rest": 1}, "shares_within_0.3_eV_of_the_conduction_band_bottom_percent": {"C 2p": 69, "N 2p": 27, "the rest": 4}, "shares_of_the_highest_filled_state_percent": {"C 2p": 75, "O 2p": 24, "the rest": 1}, "shares_of_the_lowest_empty_state_percent": {"C 2p": 70, "N 2p": 26, "the rest": 4}}, "ground_state": {"method": "r²SCAN+rVV10", "program": "our DFT code", "energy_above_hull_meV_per_atom": 195, "magnetic_order": "none"}, "notes_on_the_results": {"notes": ["What a shell has below the lowest energy that is counted, as in the 2s bands of N, O and F, is left out, so its count can be short. That limit may run through a band here, so the marks and centres of H 1s and N 2p may depend on it."]}, "run_times": {"this_property": ["Our DFT code, r²SCAN+rVV10 single point with density of states (72 atoms, 36 k-points, 294-point k-mesh for the density of states): 2.4 min on 16 vCPUs (AMD EPYC)."]}}